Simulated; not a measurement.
{"formula": "RuP4", "space_group": "P-1", "property": "the band gap in LAK, TASK, mTASK or HLE17, semilocal stand-ins for a hybrid", "method": {"name": "a meta-GGA made for gaps, starting from the crystal as relaxed in r²SCAN", "program": "VASP 6.6.1", "settings": {"functional": "TASK"}, "run_in": "TASK", "in_general": "Each meta-GGA is self-consistent on the ground state's structure and magnetic order, without spin–orbit coupling. Against measured gaps, our mean signed errors for s–p semiconductors and for insulators over 4.5 eV were: TASK +0.1 and −0.5 eV, mTASK +0.4 and +0.5, LAK −0.2 and −2.4, HLE17 −0.3 and −1.7, and r²SCAN −0.6 and −2.5. All were low for oxides with empty d shells, and TASK averaged −0.7 in oxides and fluorides. VASP gives the levels, and our own scripts find the band edges. Any check in GPAW calls Libxc through a wrapper of our own for LAK and HLE17, and makes some of its PAW files afresh."}, "structure": {"cell": {"a": 4.732, "b": 7.17, "c": 7.548, "alpha": 111.1, "beta": 90.37, "gamma": 100.52}, "sites": [["Ru", "1a", 0, 0, 0], ["Ru", "2i", 0.0587, 0.6265, 0.3291], ["P", "2i", 0.1787, 0.1616, 0.7849], ["P", "2i", 0.2059, 0.7042, 0.8759], ["P", "2i", 0.273, 0.4272, 0.4508], ["P", "2i", 0.3409, 0.914, 0.5625], ["P", "2i", 0.3912, 0.1691, 0.2316], ["P", "2i", 0.4016, 0.6317, 0.0993]], "relaxed_in": "r²SCAN", "starting_structure": "a measured one from the Crystallography Open Database"}, "values": {"band_gap_in_TASK_in_eV": 1.46, "excess_of_the_least_direct_gap_over_the_band_gap_in_TASK_in_eV": 0.19}, "notes_on_the_results": {"notes": ["Band gap in TASK, by VASP, on the structure that r²SCAN gave: 1.46 eV, indirect, from a point near k = (−0.23, 0.38, 0.22) to a point near k = (−0.18, 0.07, 0.35). At their nearest, the two edges' k-points lie 0.27 Å⁻¹ apart. The least direct gap is 1.64 eV, at a point near k = (−0.23, 0.33, 0.19). Here k is in the reciprocal axes of the conventional cell.", "Band gap in r²SCAN itself, by our DFT code in the ground state: 1.31 eV, indirect, from a point near k = (−0.23, 0.37, 0.23) to a point near k = (−0.18, 0.06, 0.36)."]}, "run_times": {"this_calculation": ["VASP, TASK ground state and band-edge search (15 atoms, 45 k-points): 11 min on 16 vCPUs (AMD EPYC)."]}}